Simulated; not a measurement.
{"formula": "LaMgSn2", "space_group": "P4/mmm", "property": "optical response and colour of a metal", "method": {"name": "r²SCAN", "program": "dft", "known_error": "In our tests on 21 metals, its reflectance near 633 nm missed the measured one by 4 percentage points in the median, but by 19 to 28 in copper, TiN and AuAl₂, and in an earlier test by 38 in VN."}, "notes": ["The spectrum is that of independent particles, without local fields or spin–orbit coupling. The free electrons' damping isn't calculated, but taken as 0.1 eV. The transitions between bands are smeared by 0.1 eV, and their lifetimes, which would smooth peaks and dips, are left out.", "A reflectance is a flat surface's at normal incidence, and the colour is that of its mirror reflection in daylight. They and ε are means over polarisations. The film is free-standing and has that mean ε, and the sunlight is AM1.5G. The sphere is far smaller than the wavelength, and a value for a range is a mean over photon energy.", "r²SCAN misplaces the f levels of La, so the transitions from or to them are unreliable.", "The lowest plasmon is taken as the first energy at which ε₁ rises through zero with an ε₂ under 2, or under 5 if that zero is sharp. The strongest peak of energy loss can lie far higher. Over 8 eV ε₁ often grazes zero, so the plasmon can be many eV wide, and another zero could have counted. Its energy hasn't been tested against measurement."], "caution": "The crystal's structure or ground state is in some doubt; see the notes after the results.", "structure": {"cell": {"a": 4.877, "c": 4.537}, "sites": [["La", "1a", 0, 0, 0], ["Mg", "1c", 0.5, 0.5, 0], ["Sn", "2e", 0, 0.5, 0.5]], "relaxed_in": "r²SCAN", "starting_structure": "a calculated one from the Alexandria database"}, "values": {"unscreened_plasma_energy_of_free_electrons_eV": 6.25, "least_unscreened_plasma_energy_over_polarisations_eV": 5.49, "polarisation_of_plasmon_and_onset": "across c", "lowest_plasmon_eV": 12.84, "interband_onset_eV": null, "reflectance_percent": {"450 nm": 57, "550 nm": 59, "633 nm": 64, "650 nm": 65}, "permittivity_at_633_nm": {"ε1": -8.6, "ε2": 14}, "interband_ε2": {"0.5 eV": 62, "0.75 eV": 46, "1 eV": 29, "1.25 eV": 22, "1.5 eV": 16, "2 eV": 13, "3 eV": 10, "5 eV": 7.0}, "plasmonic_quality_−ε1/ε2_at_633_nm": 0.61, "colour_CIELAB": {"L*": 82, "a*": 1, "b*": 3, "C*": 3}, "sunlight_absorbed_by_an_opaque_piece_percent": 31, "daylight_through_a_10_nm_film_percent": 29, "width_of_hyperbolic_range_eV": 0.0, "absorption_of_a_small_sphere_in_water_um2_per_um3": {"400 to 700 nm": 20, "700 to 1350 nm": 4.5}, "mean_interband_ε2_from_800_to_2500_nm": 34}, "ground_state": {"method": "r²SCAN", "program": "dft", "energy_above_hull_meV_per_atom": 63, "magnetic_order": "none"}, "notes_on_the_results": {"notes": ["The free electrons' plasma energy is 6.25 eV (6.6 across c and 5.5 along c). The plasmon is given for light polarised across c, where the crystal conducts best. With the transitions between bands, the lowest plasmon lies at 12.84 eV, where that polarisation's ε₁ rises through zero and ε₂, with the free electrons' part, is 0.25.", "For light polarised across c, the ε₂ of the transitions between bands is already over 1 at 0.3 eV, the lowest energy that is looked at, so no onset is given. A clear window, in which it stays under 1 just above the plasmon, is looked for only where the plasmon lies under 5 eV.", "At 633 nm, by axis, ε is −12 + 13i across c and −1.6 + 17i along c. Depending on the polarisation, it reflects 70% across c and 53% along c, a contrast of 17 points.", "The absorption of a small sphere of it in water has no strong, clear peak between 0.5 and 5 eV, but rises to 74 μm² per μm³ by 5 eV. The sphere's plasmon needs ε₁ near −3.5 and a small ε₂.", "The remaining notes are on the crystal's structure and ground state.", "Another structure of this formula, one from OQMD in space group I-42m, lies 51 meV per atom below the crystal."]}, "run_times": {"this_property": ["r²SCAN single point with independent-particle optics (4 atoms, 588 k-points, 294-point k-mesh for the optics, 69 bands, k·p interpolation between the k-points): 47 s on 4 vCPUs (Intel Xeon)."]}}